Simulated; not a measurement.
{"formula": "K2Cu3RhF12", "space_group": "C2", "property": "refractive index and optical absorption", "method": {"name": "r²SCAN by independent particles, moved to HSE06's gap, without excitons, local fields, phonons or spin–orbit coupling", "program": "dft", "known_error": "We have no test on magnets, and in our tests on 54 other crystals with direct gaps over 1.2 eV, it missed the refractive index measured below the gap by 3% on average."}, "notes": ["The onsets share the error of HSE06's gap. In our tests on 44 magnetic insulators of 3d metals, HSE06 missed the measured gap, mostly an edge of absorption, by 0.7 eV on average, and was usually too wide.", "The remaining notes are on the crystal's structure and ground state.", "r²SCAN can choose the wrong magnetic order, or give one to a crystal that really has none."], "caution": "Some of these results are doubtful; see the notes after them.", "values": {"refractive_index_at_long_wavelengths": 2.01, "electronic_permittivity": 4.12, "refractive_index_at_589_nm": 0.59, "refractive_index_at_589_nm_by_polarisation": {"nearly perpendicular to the ab plane": 0.49, "along b": 0.5, "at 4° from a": 0.77}, "birefringence_at_long_wavelengths": 0.635, "birefringence_at_589_nm": 0.278, "abbe_number": null, "onset_of_direct_absorption_at_1_per_μm_eV": 1.63, "onset_above_band_gap_eV": 0.01, "onset_of_direct_absorption_at_10_per_μm_eV": 1.64, "direct_absorption_at_589_nm_per_μm": 31, "efficiency_of_an_ideal_solar_cell_0.5_μm_thick_by_direct_absorption_percent": 27.2}, "structure": {"cell": {"a": 12.114, "b": 7.002, "c": 7.585, "beta": 122.02}, "sites": [["K", "4c", 0.0936, 0, 0.3214], ["Cu", "2a", 0, 0.5593, 0], ["Cu", "4c", 0.2467, 0.317, 0.9979], ["Rh", "2b", 0, 0.5721, 0.5], ["F", "4c", 0.0782, 0.5779, 0.3344], ["F", "4c", 0.1182, 0.7774, 0.6636], ["F", "4c", 0.1198, 0.7604, 0.0554], ["F", "4c", 0.1225, 0.3725, 0.6668], ["F", "4c", 0.1232, 0.3625, 0.0735], ["F", "4c", 0.18, 0.0653, 0.9357]], "relaxed_in": "r²SCAN", "starting_structure": "a calculated one from the Alexandria database"}, "ground_state": {"method": "r²SCAN", "program": "dft", "energy_above_hull_meV_per_atom": 31, "magnetic_order": "antiferromagnetic", "kind_of_order_is_decided_in_this_method": false}, "notes_on_the_results": {"notes": ["Every transition is moved up by 1.46 eV, which makes the least direct gap 1.63 eV, as in HSE06. That is also its band gap, to within 0.02 eV.", "The transition across r²SCAN's least direct gap is weak: its Kane energy 2|p|²/m is 0.01 eV, as a mean over polarisations. No transition at that point up to 3.0 eV higher has a mean Kane energy of 1 eV. But absorption is strong just above that gap, so the transition across the least direct gap doesn't describe the edge.", "The polarisations' onsets lie close together: their spread, from where one reaches 1 per μm to where all do, is 0.03 eV.", "Up to 9 eV, the mean ε₂, smoothed by 0.1 eV, has 5 peaks, of which the lowest in energy and the most prominent are 12 at 1.7 eV, 1.6 at 4.2 eV, 0.87 at 6.3 eV and 2.4 at 7.8 eV.", "Light of 589 nm lies above the direct gap, so the index there is the real part of a complex one, which we haven't tested and which can change fast with the wavelength. The mean index rises by 0.2494 from 656 to 486 nm, for an Abbe number of -1.6, which doesn't count, since the crystal absorbs at or near those wavelengths.", "The mean indices, the absorption, its onsets and the efficiency are from n and k averaged over the three principal polarisations, whose permittivities are the eigenvalues of the complex tensor. The electronic permittivity is the mean of those eigenvalues in the static limit, and so needn't be the mean index squared. At 589 nm the three polarisations have indices of 0.49, 0.50 and 0.76, and coefficients 4πk/λ of 81, 9.4 and 2.3 per μm. Where the polarisations differ much, a real film or powder can be far from their mean, depending on its grains' size and orientation. For the first polarisation, ε₁ is negative, and a flat face would reflect 88% of the light, so the coefficient says how fast light dies away inside the crystal, and not how much of a beam is absorbed. Strong transitions at lower photon energies push at least one polarisation's ε₁ near or below zero there. Local fields and those transitions' lifetimes would move and weaken that resonance, so the values at this wavelength are only rough.", "Sunlight (AM1.5G) offers 24.7 mA/cm² above the band gap of 1.62 eV, of which a film 500 nm thick on a mirror, with no reflection at its front, absorbs 22.3. With only the radiative loss of a perfect absorber with that gap, a film's efficiency would be 27.2%. That is as uncertain as the absorption near the edge.", "At photon energies where a polarisation has a negative ε₁ and an ε₂ under 0.05, it reflects light and hardly absorbs it, so its k counts as zero in the absorption, the onsets and the efficiency. That holds for a uniform film, and for these smeared lines, which have no far tails. Lines with tails could absorb much of that light, and so could a film of very fine grains, unless all three ε₁ are negative. Counting that k would raise the efficiency from 27.2 to 29.6%.", "The shift exceeds the gap that it corrects, so the strength of the absorption near the edge is uncertain. Where that absorption is strong, the index is uncertain too, even at long wavelengths. In a magnet one shift for all transitions is crude, and those within an ion's own shell, which colour many such crystals, are missing.", "The remaining notes are on the crystal's structure and ground state.", "The crystal's relaxation began in space group R-3m with 18 atoms in the primitive cell, and didn't keep that symmetry.", "The magnetic order is undecided, since the lowest states are too close to rank with confidence.", "Without a U, the gap in r²SCAN of a compound with moments on an open d shell can be several times too narrow.", "The ground state leaves out spin–orbit coupling, which is strong on Rh, and can change or remove the moments, and with them the order and any gap."]}, "run_times": {"this_property": ["HSE06 single point with band energies (36 atoms, 18 k-points, bands at 7 k-points, spin-polarised): 3.1 min on 32 vCPUs (Intel Xeon).", "r²SCAN single point with independent-particle optics (36 atoms, 216 k-points, 300 bands, k·p interpolation between the k-points, spin-polarised): 12 min on 16 vCPUs (Intel Xeon).", "r²SCAN single point with independent-particle optics (36 atoms, 216 k-points, 1 k-point for the optics, 52 empty bands, spin-polarised): 11 min on 16 vCPUs (Intel Xeon).", "Together these used 7.9 vCPU-hours."]}}